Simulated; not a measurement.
{"formula": "Sr2MgAu4Ga3", "space_group": "P-4m2", "property": "orbital make-up of the electronic states", "method": {"name": "r²SCAN, with Löwdin's projections of the states", "program": "our DFT code", "known_error": "In our tests on 61 crystals, our DFT code and VASP agreed within 0.05 eV on a centre and 1 point on a share nine times in ten, but another choice of orbitals often changes a share by 10 to 60% of itself, and typically moves a centre by 0.1 eV, or by 0.3 for an early metal's d and 0.7 for a metal's p."}, "notes": ["Our DFT code projects the states on free atoms' orbitals, made orthogonal by Löwdin's method, and our own script averages over energy, so counts and shares are approximate.", "A shell's centre is the mean energy of the middle 80% of its filled states, over all its element's atoms, and its marks are the means around their 10% and 90% points. Its count includes its share of the bonds, so a formally empty shell has one too.", "Energies are from the Fermi level, and states are counted down to −12 eV, or −17 for Ga 4s and Ga 4p. A shell may have gaps between its marks, so its centre is a mean and needn't be a level. Weight in a distant band can pull a mark far out, and the centre too.", "Densities of states are of both spins, and are converged to about 5%, except beside narrow peaks and in dips. Those at the Fermi level are averaged over about 0.1 eV, so beside a steep edge they take in its tail.", "The rest of the states lies in shells that aren't named, such as most elements' outer s, or in no orbital, as between the atoms. Most metals' empty p shells aren't projected on, so their neighbours' counts and shares take in part of that weight.", "The empty d shell of Sr is projected on for the shares, and not for the counts.", "The d shell of Sr is wide enough to take in part of the neighbours' states, so its weight at the Fermi level can be too high.", "These states are calculated without spin–orbit coupling, which would split Au 5d."], "values": {"filled_shells": {"Au 5d": {"electrons_per_atom": 9.7, "centre_eV": -5.04, "lower_mark_eV": -6.0, "upper_mark_eV": -4.0}, "Ga 4s": {"electrons_per_atom": 1.5, "centre_eV": -6.34, "lower_mark_eV": -8.7, "upper_mark_eV": -1.5}, "Ga 4p": {"electrons_per_atom": 2.7, "centre_eV": -2.85, "lower_mark_eV": -6.0, "upper_mark_eV": -0.3}}, "states_at_the_fermi_level_per_eV_per_atom": 0.53, "mean_states_per_eV_per_atom_in_ranges_from_the_fermi_level": {"−1.5 to 0 eV": 0.4, "−0.3 to 0 eV": 0.47, "0 to 0.3 eV": 0.49, "0 to 1.5 eV": 0.39}, "shares_at_the_fermi_level_percent": {"Ga 4p": 46, "Sr 4d": 25, "Au 5d": 8, "Ga 4s": 3, "the rest": 18}, "states_at_the_fermi_level_per_eV_per_atom_of_its_element": {"Sr 4d": 0.65, "Au 5d": 0.11, "Ga 4s": 0.058, "Ga 4p": 0.8}}, "structure": {"cell": {"a": 4.513, "c": 10.739}, "sites": [["Sr", "2g", 0, 0.5, 0.2592], ["Mg", "1a", 0, 0, 0], ["Au", "1c", 0.5, 0.5, 0.5], ["Au", "1d", 0, 0, 0.5], ["Au", "2g", 0, 0.5, 0.8634], ["Ga", "1b", 0.5, 0.5, 0], ["Ga", "2g", 0, 0.5, 0.6239]], "relaxed_in": "r²SCAN", "starting_structure": "a calculated one from the Alexandria database"}, "ground_state": {"method": "r²SCAN", "program": "our DFT code", "energy_above_hull_meV_per_atom": 14, "magnetic_order": "none"}, "notes_on_the_results": {"notes": ["Within 1.5 eV of the Fermi level the density of states, per eV and atom and averaged over about 0.1 eV, is highest (0.53) at the Fermi level. Within 1.5 eV of the Fermi level it is lowest (0.29) at +1.30 eV."]}, "run_times": {"this_property": ["Our DFT code, r²SCAN single point with density of states, 2 runs (10 atoms, 256 k-points, 1,350-point k-mesh for the density of states): 29 to 41 s each on 16 vCPUs (AMD EPYC).", "Of these, the runs added for the analysis of the shells (methods run: r²SCAN) used 11 vCPU-minutes.", "Of these, the runs added for the analysis of the Fermi level (methods run: r²SCAN) used 7.7 vCPU-minutes.", "A calculation may also rest on runs that weren't added for it."]}}